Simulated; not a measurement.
{"title": "HF breaking the Si–N back bond (to *N) of (*N)₂(*NH)SiF, with a neighbouring group of the surface as the proton's relay, on β-Si₃N₄(0001) with 6.0 NH₂ and 6.0 NH per nm²", "sort": "cleavage of a back bond", "process": "chemical etching, by neutral molecules or atoms in a vacuum, with no ions, light or solvent", "equation": "(*N)₂(*NH)SiF + HF(g) → (*N)(*NH)SiF₂ + *NH", "notation": "A star marks an atom that is bound to the rest of the solid, a dot a dangling bond, and (g) one molecule or atom in the gas.", "surface": "β-Si₃N₄(0001) with 6.0 NH₂ and 6.0 NH per nm². On the reacting Si atom, F took the place of NH₂.", "molecules": ["HF, hydrogen fluoride"], "series": [{"series": "A molecule breaks one of a surface atom's bonds (the etchant: HF; the surface: β-Si₃N₄(0001) with 6.0 NH₂ and 6.0 NH per nm²; the site: 1; the bond: to *N (a back bond); the atom's end groups: F; the atom's bonds to the solid: 3)", "what_changes": "the proton's relay", "here": "a group of the surface"}, {"series": "A molecule breaks one of a surface atom's bonds (the etchant: HF; the proton's relay: a group of the surface; the surface: β-Si₃N₄(0001) with 6.0 NH₂ and 6.0 NH per nm²; the site: 1; the atom's end groups: F; the atom's bonds to the solid: 3; the kind of bond: one to the solid)", "what_changes": "the bond", "here": "to *N (a back bond)"}, {"series": "A molecule breaks one of a surface atom's bonds (the etchant: HF; the proton's relay: a group of the surface; the surface: β-Si₃N₄(0001) with 6.0 NH₂ and 6.0 NH per nm²; the site: 1; the bond: to *N (a back bond); the atom's bonds to the solid: 3)", "what_changes": "the atom's end groups", "here": "F"}, {"series": "A molecule breaks one of a surface atom's bonds (the etchant: HF; the proton's relay: a group of the surface; the atom's end groups: F; the atom's bonds to the solid: 3; the kind of bond: one to the solid)", "what_changes": "the surface and its site, and where an atom has unlike bonds the one that breaks", "here": "β-Si₃N₄(0001) with 6.0 NH₂ and 6.0 NH per nm²; site 1; (*N)₂(*NH)SiF; bond to *N (a back bond)"}, {"series": "A molecule breaks one of a surface atom's bonds (the etchant: HF; the proton's relay: a group of the surface; the surface: β-Si₃N₄(0001) with 6.0 NH₂ and 6.0 NH per nm²; the site: 1; the atom's end groups at first: F; the kind of bond: one to the solid; the earlier steps' gas: HF)", "what_changes": "the number of earlier steps on that atom, and where an atom has unlike bonds the one that breaks", "here": "0, (*N)₂(*NH)SiF, bond to *N (a back bond)"}], "method": {"slab": "The slab was cut from the bulk crystal, with five atomic planes. Its lowest layers are held at the bulk's places, and their cut bonds are capped with H. Its top was annealed with the learned potential PET-MAD-S 1.6, and r²SCAN+rVV10 then chose among several forms. For this record DFT relaxed all but the 60 held atoms of the slab's 157 (Si₄₅N₆₈H₄₃F), in a periodic cell of 13.16 by 13.16 Å at 120° (1.50 nm²) that is 25 Å high.", "dft": "Plane-wave PAW DFT, with a cutoff of 570 eV (around which the plane waves fade out), the Γ point alone, Gaussian smearing of 0.01 eV and a dipole correction. Each gas is one molecule in a box, at the same cutoff. Structures were converged on r²SCAN+rVV10's own forces, to 0.03 eV/Å unless a doubt says otherwise, by our optimiser, in which a learned potential only chooses the next point. Each energy is then a single point with a search for lower electronic states, magnetic ones included. The values in HSE06-D3(BJ), rev-vdW-DF2, RPBE and ωB97M-V are such single points on r²SCAN+rVV10's structures, and not those methods' own minima or saddles. RPBE has no dispersion term, so can put a state that dispersion binds, as it does a large adsorbed molecule, far too high.", "search": "Paths were searched with the potential PET-MAD (PET-MAD-S 1.6, learned from r²SCAN without spin), with D3(BJ) added. From 6 choices of reacting atoms it relaxed 162 poses with the bonds half made, tried to climb from 14 of them to saddles, and drove the bonds from 16 other starts, and found 18 paths, repeats included. 9 of the lowest paths were then tried in DFT. The record gives one that runs downhill from the gas if there is one, and otherwise the lowest, preferring those without side reactions. Each saddle has a negative curvature in DFT, and was followed down on both sides. A lower path, or another reaction altogether, may exist. Any barrier between the gas and the path's start wasn't searched for in DFT. Beside those counts, a second search from 30 new starts, with another learned potential, offered DFT two further paths. The lowest product was also sought by a second search, from new starts. Paths were only sought at the bonds that have a relay nearby, but products at any of the site's like bonds. Adsorbed forms were then sought again, by 230 relaxations on PET-MAD, this time also keeping those in which a proton passes to a base. Some began on the nearby NH₂ groups, which was only tried for hydrogen halides. DFT relaxed none of the new forms.", "clusters": "A value “on a cluster” is the slab's in ωB97M-V, plus the named method's less ωB97M-V's on H15F2N7Si3, which is cut from each structure around the reacting atoms, with H on its 8 cut bonds. A gas is its own cluster. Those runs are the DFT code's, all-electron and scalar-relativistic, with the functionals in x2c-TZVPPall with added diffuse functions, and with no counterpoise correction. CCSD(T) is on restricted Hartree–Fock orbitals, with a frozen core and frozen natural orbitals, in x2c-TZVPPall, and MP2 adds the step to x2c-QZVPPall with diffuse functions, without extrapolating. Whatever the cluster leaves out, such as most of a molecule's binding by dispersion, stays the hybrid's. As a test of the cut, the change from r²SCAN+rVV10 to ωB97M-V in the barrier differs by 0.14 eV between cluster and slab, or 6% of that value. The lowest product has a cluster of its own, around its reacting atoms and any other changed bonds, which is cut from the surface before the step too. No test of that cut is given.", "zero_point_terms": "They are harmonic, from the vibrations of 13 atoms at and around the reacting bonds, with all the others held.", "warnings": "The optimiser's points go through the program's interface for dynamics, which can warn of a trajectory's energy whenever the search jumps to an unrelated structure. A real change of electronic state at a given structure shows against its single point, and is then listed as a doubt."}, "known_errors": ["Where 17 saddles from the same search were set against experiments, mostly for small molecules on silicon and metals, r²SCAN+rVV10's energy from the gas was off by 0.38 eV on average (70% of their mean size), and too low in 16. Against seven measured activation energies of eliminations from silanes, halodisilanes and germanes in the gas, r²SCAN+rVV10 with zero-point terms was off by 0.18 eV on average (8%), and missed our mark on the changes between like reactions (0.28 eV off, or about 100% of their mean size). On those molecules ωB97M-V (7%) and CCSD(T) (5%) met our marks. The highest step of one atom's removal didn't predict the measured activation energies of eight whole etches of Si and SiO₂, and missed our mark. Three of those, all by halogens or their atoms, had a stage for which no path to a stable product was found, and the other five were off by 0.8 eV on average (about 80%).", "In a random 44 steps with a whole barrier, a harder search from another seed moved that by a mean 0.04 eV (3%), and lowered no highest saddle by over 0.05 eV, but in two it found only a barrier 0.3 or 0.5 eV (5 or 48%) higher. Of eight with a partial or stray path, it lowered one by 1.05 eV (75% of those barriers' mean). Of 11 with no barrier, it gave a saddle in one. ", "Energies are electronic ones, extrapolated to no smearing, with no zero-point, thermal or entropy terms and no spin–orbit coupling. They hold for this slab and coverage, and the slab's size wasn't varied for this case.", "A lower adsorbed form may still lie nearby. "], "doubts": ["The crystal's own narrow channels run straight through the slab, to its held back."], "reacting_bonds": {"mechanism_searched": "The reacting Si atom gains F, and the N atom from which it parts gains H. The proton goes by way of a neighbouring group of the surface, which takes it and gives up one of its own.", "site_and_mechanism": "by a relay", "bonds_to_form": ["Si85–F158", "N139–H159", "N94–H143"], "bonds_to_break": ["F158–H159", "N139–H143", "Si85–N94"]}, "outcome": "4 saddles were found on the path.", "values": [{"quantity": "barrier", "definition": "The energy of saddle 3 less that of the adsorbed complex. It's the path's largest rise from a minimum to a later saddle. The path itself starts 0.24 eV above the latter, and no barrier between those two was calculated.", "eV": {"r²SCAN+rVV10": 2.19, "CCSD(T) on a cluster": 2.35, "HSE06-D3(BJ)": 2.31, "rev-vdW-DF2": 2.14, "RPBE": 2.25, "ωB97M-V": 2.27}, "agreement": "The slab's 4 methods with dispersion span 0.17 eV, or 8% of r²SCAN+rVV10's value.", "zero_point_term_to_add_eV": {"r²SCAN+rVV10": -0.04}}, {"quantity": "saddle's energy from the gas", "definition": "The energy of saddle 3 less that of the reactants apart. It's negative where the saddle lies below the gas's level.", "eV": {"r²SCAN+rVV10": 1.37, "CCSD(T) on a cluster": 1.72, "HSE06-D3(BJ)": 1.59, "rev-vdW-DF2": 1.4, "RPBE": 1.85, "ωB97M-V": 1.61}, "agreement": "The slab's 4 methods with dispersion agree on the sign, and span 0.24 eV, or 18% of r²SCAN+rVV10's value. RPBE, without dispersion, has the same sign as r²SCAN+rVV10.", "zero_point_term_to_add_eV": {"r²SCAN+rVV10": 0.01}}, {"quantity": "reverse barrier", "definition": "The energy of saddle 3 less that of the path's end. It's the largest such rise on the way back from the path's end.", "eV": {"r²SCAN+rVV10": 1.36, "CCSD(T) on a cluster": 1.6, "HSE06-D3(BJ)": 1.4, "rev-vdW-DF2": 1.17, "RPBE": 0.96, "ωB97M-V": 1.52}, "agreement": "The slab's 4 methods with dispersion span 0.35 eV, or 26% of r²SCAN+rVV10's value.", "zero_point_term_to_add_eV": {"r²SCAN+rVV10": -0.1}}, {"quantity": "adsorption energy", "definition": "The energy of the adsorbed complex less that of the reactants apart. It's negative where the gas binds, before it reacts. Only places near the reacting sites were searched.", "eV": {"r²SCAN+rVV10": -0.82, "CCSD(T) on a cluster": -0.63, "HSE06-D3(BJ)": -0.71, "rev-vdW-DF2": -0.74, "RPBE": -0.4, "ωB97M-V": -0.66}, "agreement": "The slab's 4 methods with dispersion agree on the sign, and span 0.16 eV, or 20% of r²SCAN+rVV10's value. RPBE, without dispersion, has the same sign as r²SCAN+rVV10.", "zero_point_term_to_add_eV": {"r²SCAN+rVV10": 0.05}}, {"quantity": "reaction energy", "definition": "The energy of the path's end less that of the reactants apart. It's negative where the step releases energy. The product is the minimum in which this path ends, and may not be the lowest.", "eV": {"r²SCAN+rVV10": 0.01, "CCSD(T) on a cluster": 0.12, "HSE06-D3(BJ)": 0.2, "rev-vdW-DF2": 0.23, "RPBE": 0.89, "ωB97M-V": 0.09}, "agreement": "The slab's 4 methods with dispersion agree on the sign, and span 0.22 eV.", "zero_point_term_to_add_eV": {"r²SCAN+rVV10": 0.12}}, {"quantity": "reaction energy to the lowest product found", "definition": "The same equation's energy, to the lowest product of a separate search over sites and conformers, which a learned potential proposed and DFT relaxed. No path to that product was calculated. This case's series take this value. Its route or site: by a relay. In it N79 is bonded to H124, Si43 and Si67; Si85 is bonded to F158, F157, N99 and N94; N100 is bonded to H159, Si88 and Si64; H124 is bonded to N79; F158 is bonded to Si85; H159 is bonded to N100.", "eV": {"r²SCAN+rVV10": -0.34, "CCSD(T) on a cluster": -0.21, "HSE06-D3(BJ)": -0.13, "rev-vdW-DF2": -0.18, "RPBE": 0.13, "ωB97M-V": -0.24}, "agreement": "The slab's 4 methods with dispersion agree on the sign, and span 0.21 eV, or 62% of r²SCAN+rVV10's value. RPBE, without dispersion, has the opposite sign to r²SCAN+rVV10."}], "rate_constants": {"about": "log₁₀ of rates in s⁻¹ over one saddle at one site, by harmonic transition-state theory. Each takes its method's energies, and r²SCAN+rVV10's quantum vibrations of the atoms that the zero-point terms cover, with those under 50 cm⁻¹ raised to that. The spread is that of the methods with dispersion. It isn't the whole error, since tunnelling, other paths, anharmonic motion and the other atoms' entropy are left out. None is given where a barrier is too low for the theory, or from a molecule that the method binds by under 3kT. They haven't been checked against measurements, and aren't rates of growth or etching.", "tables": [{"of": "From the gas over saddle 3. It's for a free site and an ideal gas at 1 Torr, and holds while adsorbed molecules mostly desorb again. None is given where they would mostly fill the site.", "rates": [{"celsius": 250, "log10_per_second": {"r²SCAN+rVV10": -10.8, "CCSD(T) on a cluster": -14.1, "HSE06-D3(BJ)": -12.9, "rev-vdW-DF2": -11.1, "RPBE": -15.4, "ωB97M-V": -13.1}, "spread_in_decades": 3.3}, {"celsius": 600, "log10_per_second": {"r²SCAN+rVV10": -5.5, "CCSD(T) on a cluster": -7.5, "HSE06-D3(BJ)": -6.8, "rev-vdW-DF2": -5.7, "RPBE": -8.3, "ωB97M-V": -6.9}, "spread_in_decades": 2.0}]}, {"of": "From the adsorbed complex over saddle 3. The molecule can desorb instead, so this doesn't rank gases by how readily they react.", "rates": [{"celsius": 25, "log10_per_second": {"r²SCAN+rVV10": -24.0, "CCSD(T) on a cluster": -26.8, "HSE06-D3(BJ)": -26.1, "rev-vdW-DF2": -23.3, "RPBE": -25.0, "ωB97M-V": -25.5}, "spread_in_decades": 3.5}, {"celsius": 250, "log10_per_second": {"r²SCAN+rVV10": -8.3, "CCSD(T) on a cluster": -9.9, "HSE06-D3(BJ)": -9.5, "rev-vdW-DF2": -7.9, "RPBE": -8.9, "ωB97M-V": -9.2}, "spread_in_decades": 2.0}, {"celsius": 600, "log10_per_second": {"r²SCAN+rVV10": 0.0, "CCSD(T) on a cluster": -0.9, "HSE06-D3(BJ)": -0.7, "rev-vdW-DF2": 0.3, "RPBE": -0.3, "ωB97M-V": -0.5}, "spread_in_decades": 1.2}]}, {"of": "Backwards from the path's end over saddle 3.", "rates": [{"celsius": 25, "log10_per_second": {"r²SCAN+rVV10": -8.8, "CCSD(T) on a cluster": -12.7, "HSE06-D3(BJ)": -9.4, "rev-vdW-DF2": -5.5, "RPBE": -2.0, "ωB97M-V": -11.5}, "spread_in_decades": 7.2}, {"celsius": 250, "log10_per_second": {"r²SCAN+rVV10": 0.4, "CCSD(T) on a cluster": -1.9, "HSE06-D3(BJ)": 0.1, "rev-vdW-DF2": 2.2, "RPBE": 4.3, "ωB97M-V": -1.1}, "spread_in_decades": 4.1}, {"celsius": 600, "log10_per_second": {"r²SCAN+rVV10": 5.3, "CCSD(T) on a cluster": 3.9, "HSE06-D3(BJ)": 5.1, "rev-vdW-DF2": 6.4, "RPBE": 7.6, "ωB97M-V": 4.4}, "spread_in_decades": 2.5}]}]}, "notes": ["Where two minima follow each other on the path, the saddle between them wasn't located. They can differ in conformation or in bonding."], "states": {"about": "All of these are r²SCAN+rVV10's, unless a key names another method. An atom's number is its place in the cell, and a bonded neighbour is any atom within about 1.3 times the sum of the covalent radii, which at a saddle can be a mere contact. Energies count from the surface before the step, with any arriving gas far away. An imaginary wavenumber is from DFT's curvature along a direction that the optimiser's model gave, so its size is a lower limit. Stiff vibrations are the harmonic ones above 1300 cm⁻¹, of the atoms around the reacting bonds alone. A slab's gap and edges are those of the whole thin slab at its k-points, surface states and underside included, so they aren't the material's own. Where a molecule has no bound empty level, its LUMO is a state of its box. The dipole is the whole cell's, and is positive where its positive end is on top.", "in_order": [{"state": "the surface before the step", "is": "a minimum", "lengths_Å": {"N94–H143": 2.83, "N139–H143": 1.01, "Si85–N94": 1.71}, "stiff_vibrations_per_cm": [1535, 3405, 3529, 3630], "bonded_neighbours_Å": {"Si85": "F157 1.61, N99 1.70, N94 1.71, N79 1.72", "N94": "Si85 1.71, Si88 1.73, Si91 1.73", "N139": "H145 1.01, H143 1.01, Si88 1.72", "H143": "N139 1.01"}, "bader_charges_e": {"Si85": 3.26, "N94": -2.41, "N139": -1.58, "H143": 0.37}, "gap_eV": {"r²SCAN+rVV10": 3.89, "HSE06-D3(BJ)": 4.37}, "band_edges_from_the_vacuum_eV": {"r²SCAN+rVV10": {"highest_filled": -4.42, "lowest_empty": -0.54}, "HSE06-D3(BJ)": {"highest_filled": -5.02, "lowest_empty": -0.65}}, "dipole_e_Å": 0.61}, {"state": "the arriving gas", "is": "a molecule of HF", "lengths_Å": {"F158–H159": 0.92}, "stiff_vibrations_per_cm": [4095], "bonded_neighbours_Å": {"F158": "H159 0.92", "H159": "F158 0.92"}, "bader_charges_e": {"F158": -0.72, "H159": 0.72}, "homo_lumo_gap_eV": {"r²SCAN+rVV10": 9.73, "HSE06-D3(BJ)": 10.74}}, {"state": "the adsorbed complex", "is": "a minimum off the path, the lowest that was found with the gas whole, which may lie at another site", "energy_eV": -0.82, "lengths_Å": {"F158–H159": 1.04, "H159–N149": 1.42, "F158–H130": 2.0}, "stiff_vibrations_per_cm": [1533, 1902, 3392, 3531, 3631], "bonded_neighbours_Å": {"H130": "N97 1.02", "N149": "H152 1.02, H155 1.02, Si92 1.78", "F158": "H159 1.04", "H159": "F158 1.04"}, "bader_charges_e": {"H130": 0.43, "N149": -1.49, "F158": -0.79, "H159": 0.66, "sum over the atoms from the gas": -0.13}, "gap_eV": {"r²SCAN+rVV10": 4.06, "HSE06-D3(BJ)": 4.57}, "dipole_e_Å": 0.35}, {"state": "the path's start", "is": "a minimum", "energy_eV": -0.58, "lengths_Å": {"Si85–F158": 4.17, "N139–H159": 1.59, "N94–H143": 3.17, "F158–H159": 0.99, "N139–H143": 1.02, "Si85–N94": 1.71}}, {"state": "saddle 1", "is": "a saddle", "energy_eV": 0.95, "lengths_Å": {"Si85–F158": 3.12, "N139–H159": 1.02, "N94–H143": 2.87, "F158–H159": 3.13, "N139–H143": 1.03, "Si85–N94": 1.71}, "angles_deg": {"H159–F158–Si85": 79, "N94–Si85–F158": 71, "F158–H159–N139": 129, "H143–N139–H159": 108, "N139–H143–N94": 73, "Si85–N94–H143": 151}, "imaginary_wavenumber_per_cm": 88, "stiff_vibrations_per_cm": [1311, 1539, 1655, 3285, 3369, 3371, 3469], "bonded_neighbours_Å": {"Si85": "F157 1.60, N99 1.69, N94 1.71, N79 1.73", "N94": "Si88 1.67, Si85 1.71, Si91 1.75", "N139": "H159 1.02, H143 1.03, H145 1.03, Si88 1.85", "H143": "N139 1.03", "F158": "H151 1.24", "H159": "N139 1.02"}, "bader_charges_e": {"Si85": 3.27, "N94": -2.41, "N139": -1.38, "H143": 0.46, "F158": -0.83, "H159": 0.46, "sum over the atoms from the gas": -0.38}, "gap_eV": {"r²SCAN+rVV10": 3.88, "HSE06-D3(BJ)": 4.52}, "dipole_e_Å": -0.04, "other_bonds_since_the_reactants": "H151–F158 formed"}, {"state": "intermediate 1", "is": "a minimum", "energy_eV": 0.0, "lengths_Å": {"Si85–F158": 4.25, "N139–H159": 1.02, "N94–H143": 2.9, "F158–H159": 6.48, "N139–H143": 1.02, "Si85–N94": 1.72}}, {"state": "saddle 2", "is": "a saddle", "energy_eV": 0.68, "lengths_Å": {"Si85–F158": 2.43, "N139–H159": 1.02, "N94–H143": 2.89, "F158–H159": 4.36, "N139–H143": 1.02, "Si85–N94": 1.73}, "angles_deg": {"H159–F158–Si85": 71, "N94–Si85–F158": 87, "F158–H159–N139": 100, "H143–N139–H159": 109, "N139–H143–N94": 76, "Si85–N94–H143": 147}, "imaginary_wavenumber_per_cm": 161, "stiff_vibrations_per_cm": [1342, 1559, 1651, 2755, 3379, 3449, 3540], "bonded_neighbours_Å": {"Si85": "F157 1.61, N99 1.68, N94 1.73, N79 1.78", "N94": "Si88 1.68, Si85 1.73, Si91 1.74", "N139": "H159 1.02, H143 1.02, H145 1.06, Si88 1.85", "H143": "N139 1.02", "F158": "none", "H159": "N139 1.02"}, "bader_charges_e": {"Si85": 3.27, "N94": -2.41, "N139": -1.39, "H143": 0.44, "F158": -0.84, "H159": 0.43, "sum over the atoms from the gas": -0.42}, "gap_eV": {"r²SCAN+rVV10": 3.94, "HSE06-D3(BJ)": 4.48}, "dipole_e_Å": 0.21}, {"state": "intermediate 2", "is": "a minimum", "energy_eV": 0.27, "lengths_Å": {"Si85–F158": 1.75, "N139–H159": 1.01, "N94–H143": 2.88, "F158–H159": 4.07, "N139–H143": 1.02, "Si85–N94": 1.76}}, {"state": "intermediate 3", "is": "a minimum", "energy_eV": 0.27, "lengths_Å": {"Si85–F158": 1.74, "N139–H159": 1.06, "N94–H143": 3.13, "F158–H159": 5.4, "N139–H143": 1.02, "Si85–N94": 1.76}}, {"state": "saddle 3", "is": "a saddle", "energy_eV": 1.37, "lengths_Å": {"Si85–F158": 1.74, "N139–H159": 1.01, "N94–H143": 1.39, "F158–H159": 4.35, "N139–H143": 1.31, "Si85–N94": 1.8}, "angles_deg": {"H159–F158–Si85": 80, "N94–Si85–F158": 92, "F158–H159–N139": 61, "H143–N139–H159": 124, "N139–H143–N94": 128, "Si85–N94–H143": 117}, "imaginary_wavenumber_per_cm": 1475, "stiff_vibrations_per_cm": [1483, 1542, 1790, 3506, 3542, 3601], "bonded_neighbours_Å": {"Si85": "F157 1.66, F158 1.74, N99 1.72, N94 1.80, N79 1.89", "N94": "Si88 1.76, Si91 1.77, Si85 1.80", "N139": "H145 1.01, H159 1.01, H143 1.31, Si88 1.81", "H143": "N139 1.31, Si88 1.88", "F158": "Si85 1.74", "H159": "N139 1.01"}, "bader_charges_e": {"Si85": 3.28, "N94": -2.26, "N139": -1.45, "H143": 0.49, "F158": -0.88, "H159": 0.41, "sum over the atoms from the gas": -0.48}, "gap_eV": {"r²SCAN+rVV10": 3.82, "HSE06-D3(BJ)": 4.34}, "dipole_e_Å": 0.49, "other_bonds_since_the_reactants": "Si88–H143 formed"}, {"state": "intermediate 4", "is": "a minimum", "energy_eV": 0.26, "lengths_Å": {"Si85–F158": 1.77, "N139–H159": 1.01, "N94–H143": 1.03, "F158–H159": 5.22, "N139–H143": 2.37, "Si85–N94": 1.87}}, {"state": "intermediate 5", "is": "a minimum", "energy_eV": 0.24, "lengths_Å": {"Si85–F158": 1.77, "N139–H159": 1.01, "N94–H143": 1.03, "F158–H159": 5.25, "N139–H143": 2.42, "Si85–N94": 1.86}}, {"state": "saddle 4", "is": "a saddle", "energy_eV": 0.5, "lengths_Å": {"Si85–F158": 1.69, "N139–H159": 1.01, "N94–H143": 1.03, "F158–H159": 6.2, "N139–H143": 2.44, "Si85–N94": 1.96}, "angles_deg": {"H159–F158–Si85": 50, "N94–Si85–F158": 123, "F158–H159–N139": 25, "H143–N139–H159": 168, "N139–H143–N94": 93, "Si85–N94–H143": 99}, "imaginary_wavenumber_per_cm": 72, "stiff_vibrations_per_cm": [1553, 3372, 3518, 3524, 3622], "bonded_neighbours_Å": {"Si85": "F157 1.68, F158 1.69, N99 1.76, N79 1.76, N94 1.96", "N94": "H143 1.03, Si91 1.84, Si88 1.85, Si85 1.96", "N139": "H145 1.01, H159 1.01, Si88 1.72", "H143": "N94 1.03", "F158": "Si85 1.69", "H159": "N139 1.01"}, "bader_charges_e": {"Si85": 3.28, "N94": -1.98, "N139": -1.59, "H143": 0.38, "F158": -0.88, "H159": 0.42, "sum over the atoms from the gas": -0.46}, "gap_eV": {"r²SCAN+rVV10": 3.94, "HSE06-D3(BJ)": 4.45}, "dipole_e_Å": 0.5}, {"state": "the path's end", "is": "a minimum", "energy_eV": 0.01, "lengths_Å": {"Si85–F158": 1.6, "N139–H159": 1.01, "N94–H143": 1.01, "F158–H159": 6.64, "N139–H143": 3.06, "Si85–N94": 3.05}, "stiff_vibrations_per_cm": [1540, 3410, 3546, 3625, 3647], "bonded_neighbours_Å": {"Si85": "F158 1.60, F157 1.61, N99 1.68, N79 1.69", "N94": "H143 1.01, Si91 1.70, Si88 1.71", "N139": "H159 1.01, H145 1.01, Si88 1.73", "H143": "N94 1.01", "F158": "Si85 1.60", "H159": "N139 1.01"}, "bader_charges_e": {"Si85": 3.3, "N94": -2.01, "N139": -1.57, "H143": 0.4, "F158": -0.9, "H159": 0.39, "sum over the atoms from the gas": -0.51}, "gap_eV": {"r²SCAN+rVV10": 3.89, "HSE06-D3(BJ)": 4.38}, "dipole_e_Å": 0.63}]}, "structures": {"about": "Positions in Å of the reacting groups and the atoms that hold them, with the vacuum along +z. The minima and saddles are r²SCAN+rVV10's. The slab is periodic in its plane, so two bonded atoms may be printed a cell apart.", "the path's start": "N79 1.97 1.39 11.53; Si85 1.54 2.23 12.96; Si88 3.87 4.03 13.00; Si91 1.13 5.17 13.03; N94 2.18 3.81 13.11; N99 -0.15 2.39 12.96; N139 4.37 4.81 14.49; H143 4.23 5.82 14.47; H145 5.36 4.69 14.66; H151 0.73 4.82 15.27; F157 2.05 1.41 14.24; F158 2.58 4.49 16.30; H159 3.31 4.51 15.64", "saddle 1": "N79 1.96 1.39 11.54; Si85 1.52 2.21 13.00; Si88 3.80 3.99 12.89; Si91 1.08 5.18 13.07; N94 2.15 3.80 13.08; N99 -0.17 2.37 12.98; N139 4.28 4.92 14.42; H143 3.76 5.80 14.37; H145 5.28 5.14 14.43; H151 0.62 4.27 15.26; F157 2.14 1.35 14.18; F158 1.09 3.31 15.88; H159 3.95 4.41 15.25", "saddle 2": "N79 1.97 1.41 11.57; Si85 1.49 2.20 13.10; Si88 3.81 3.98 12.90; Si91 1.12 5.18 13.07; N94 2.17 3.79 13.16; N99 -0.18 2.33 12.91; N139 4.44 4.89 14.38; H143 3.81 5.66 14.60; H145 5.38 5.30 14.10; H151 0.30 4.32 15.04; F157 2.29 1.30 14.16; F158 0.46 2.68 15.25; H159 4.51 4.29 15.19", "saddle 3": "N79 1.94 1.43 11.64; Si85 1.48 2.16 13.32; Si88 3.92 4.01 12.88; Si91 1.11 5.16 13.04; N94 2.22 3.80 13.27; N99 -0.18 2.37 12.90; N139 4.08 4.74 14.53; H143 2.87 4.23 14.42; H145 4.07 5.75 14.60; H151 0.27 4.38 15.08; F157 2.63 1.20 14.03; F158 0.95 2.36 14.96; H159 4.81 4.37 15.12", "saddle 4": "N79 1.91 1.35 11.60; Si85 1.44 1.91 13.21; Si88 3.98 4.02 13.02; Si91 1.08 5.13 13.01; N94 2.20 3.70 13.38; N99 -0.12 2.62 12.84; N139 4.35 4.92 14.44; H143 2.20 3.79 14.40; H145 3.97 4.63 15.33; H151 -0.22 4.44 14.86; F157 2.80 1.37 14.05; F158 0.67 1.11 14.48; H159 5.32 5.21 14.53", "the path's end": "N79 1.84 1.20 11.54; Si85 1.00 1.31 13.00; Si88 3.98 4.07 13.07; Si91 1.15 5.25 13.06; N94 2.30 4.04 13.40; N99 -0.16 2.52 12.89; N139 4.59 4.88 14.45; H143 2.02 3.29 14.01; H145 4.10 4.70 15.31; H151 0.58 5.03 15.31; F157 1.90 1.45 14.33; F158 0.08 0.06 13.41; H159 5.59 5.01 14.59"}, "run_times": ["r²SCAN+rVV10 relaxation, with the learned potential PET-MAD choosing the steps, 13 runs (157 to 159 atoms): 33 to 151 s each on 16 vCPUs (AMD EPYC, Intel Xeon).", "r²SCAN+rVV10 single point, with a search for lower electronic states, 24 runs (157 to 159 atoms): 53 to 302 s each on 16 vCPUs (AMD EPYC, Intel Xeon).", "search for the lowest product with the learned potential PET-MAD and D3(BJ), 2 runs (159 atoms): 663 to 785 s each on 16 vCPUs (AMD EPYC, Intel Xeon).", "search for the step's paths with the learned potential PET-MAD and D3(BJ) (159 atoms): 11,029 s on 16 vCPUs (AMD EPYC).", "starts for a second search with the learned potential PET-MAD and D3(BJ) (159 atoms): 584 s on 8 vCPUs (AMD EPYC).", "searches for saddles and their ends with a learned potential, and not DFT (159 atoms): 147 s on one shared H100.", "single points on a second search's paths with the learned potential PET-MAD and D3(BJ) (159 atoms): 251 s on 4 vCPUs (AMD EPYC).", "r²SCAN+rVV10 relaxation of a molecule in the DFT code, with the learned potential PET-MAD choosing the steps (2 atoms): 11 s on 8 vCPUs (AMD EPYC).", "r²SCAN+rVV10 single point of a molecule in the DFT code, with a search for lower electronic states (2 atoms): 17 s on 8 vCPUs (AMD EPYC).", "r²SCAN+rVV10 search for saddles and their ends in the DFT code, with the learned potential PET-MAD choosing the steps (159 atoms): 3,154 s on 16 vCPUs (Intel Xeon).", "first guesses at the step's saddles with the learned potential PET-MAD and D3(BJ) (159 atoms): 335 s on 16 vCPUs (AMD EPYC).", "relaxations with a learned potential, and not DFT (159 atoms): 60 s on one shared H100.", "checks of the proposed structures with the learned potential PET-MAD and D3(BJ) (159 atoms): 25 s on 8 vCPUs (AMD EPYC).", "rev-vdW-DF2 single point, with a search for lower electronic states, 2 runs (157 to 159 atoms): 33 to 56 s each on 16 vCPUs (AMD EPYC).", "RPBE single point, with a search for lower electronic states, 2 runs (157 to 159 atoms): 29 to 38 s each on 16 vCPUs (AMD EPYC).", "HSE06-D3(BJ) single point, with a search for lower electronic states, 2 runs (157 to 159 atoms): 13 to 17 s each on one H200.", "ωB97M-V single point, with a search for lower electronic states, 2 runs (157 to 159 atoms): 28 to 29 s each on one H200.", "rev-vdW-DF2 single point of a molecule in the DFT code, with a search for lower electronic states (2 atoms): 9 s on 8 vCPUs (AMD EPYC).", "RPBE single point of a molecule in the DFT code, with a search for lower electronic states (2 atoms): 6 s on 8 vCPUs (AMD EPYC).", "HSE06-D3(BJ) single point of a molecule in the DFT code, with a search for lower electronic states (2 atoms): 12 s on 8 vCPUs (AMD EPYC).", "ωB97M-V single point of a molecule in the DFT code, with a search for lower electronic states (2 atoms): 30 s on 8 vCPUs (AMD EPYC).", "rev-vdW-DF2 single points on 6 structures in the DFT code, with a search for lower electronic states (159 atoms): 247 s on 16 vCPUs (AMD EPYC).", "RPBE single points on 6 structures in the DFT code, with a search for lower electronic states (159 atoms): 213 s on 16 vCPUs (AMD EPYC).", "HSE06-D3(BJ) single points on 6 structures in the DFT code, with a search for lower electronic states (159 atoms): 71 s on one H200.", "ωB97M-V single points on 6 structures in the DFT code, with a search for lower electronic states (159 atoms): 177 s on one H200.", "r²SCAN+rVV10 force constants by finite differences in the DFT code, 7 runs (157 to 159 atoms): 466 to 936 s each on 16 vCPUs (AMD EPYC, Intel Xeon).", "r²SCAN+rVV10 force constants by finite differences in the DFT code (2 atoms): 25 s on 8 vCPUs (AMD EPYC).", "search for adsorbed complexes with the learned potential PET-MAD and D3(BJ), 2 runs (159 atoms): 867 to 982 s each on 16 vCPUs (AMD EPYC, Intel Xeon).", "single points of a molecule or a capped cluster in HSE06-D3(BJ), ωB97M-V, r²SCAN+rVV10, in a triple-zeta basis, in the DFT code, 10 runs (2 to 27 atoms): 3 to 32 s each on 8 vCPUs (AMD EPYC).", "CCSD(T) of a molecule or a capped cluster in a triple-zeta basis, with MP2 in a quadruple-zeta one, in the DFT code, 9 runs (25 to 27 atoms): 89 to 629 s each on 32 vCPUs (AMD EPYC, Intel Xeon).", "CCSD(T) of a molecule or a capped cluster in a triple-zeta basis, with MP2 in a quadruple-zeta one, in the DFT code (2 atoms): 4 s on 8 vCPUs (AMD EPYC)."]}